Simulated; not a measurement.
{"formula": "La4Sb2TeS", "space_group": "Imma", "property": "orbital make-up of the electronic states", "method": {"name": "r²SCAN+rVV10, with Löwdin's projections of the states", "program": "our DFT code", "known_error": "In our tests on 61 crystals, our DFT code and VASP agreed within 0.05 eV on a centre and 1 point on a share nine times in ten, but another choice of orbitals often changes a share by 10 to 60% of itself, and typically moves a centre by 0.1 eV, or by 0.3 for an early metal's d and 0.7 for a metal's p."}, "notes": ["Our DFT code projects the states on free atoms' orbitals, made orthogonal by Löwdin's method, and our own script averages over energy, so counts and shares are approximate.", "A shell's centre is the mean energy of the middle 80% of its filled states, over all its element's atoms, and its marks are the means around their 10% and 90% points. Its count includes its share of the bonds, so a formally empty shell has one too.", "Energies are from the Fermi level, and states are counted down to −12 eV, or −17 for La 5d, Sb 5s, Sb 5p, Te 5s, Te 5p and S 3p. A shell may have gaps between its marks, so its centre is a mean and needn't be a level. Weight in a distant band can pull a mark far out, and the centre too.", "Densities of states are of both spins, and are converged to about 5%, except beside narrow peaks and in dips. Those at the Fermi level are averaged over about 0.1 eV, so beside a steep edge they take in its tail.", "The rest of the states lies in shells that aren't named, such as most elements' outer s, or in no orbital, as between the atoms. Most metals' empty p shells aren't projected on, so their neighbours' counts and shares take in part of that weight.", "The d shell of La is wide enough to take in part of the neighbours' states, so its weight in the filled states and at the Fermi level can be too high.", "The f shell of La is empty in the free atom, so its count is mixed in from other states, and its weight in the filled states and at the Fermi level depends much on the projection.", "These states are calculated without spin–orbit coupling, which would split Sb 5p and Te 5p."], "structure": {"cell": {"a": 8.98, "b": 9.006, "c": 12.722}, "sites": [["La", "8h", 0, 0.0041, 0.2571], ["La", "8i", 0.2379, 0.25, 0.4978], ["Sb", "4a", 0, 0, 0], ["Sb", "4c", 0.25, 0.25, 0.25], ["Te", "4d", 0.25, 0.25, 0.75], ["S", "4b", 0, 0, 0.5]], "relaxed_in": "r²SCAN+rVV10", "starting_structure": "a calculated one from the Alexandria database"}, "values": {"filled_shells": {"La 5d": {"electrons_per_atom": 2.1, "centre_eV": null, "lower_mark_eV": null, "upper_mark_eV": -0.4}, "La 4f": {"electrons_per_atom": 0.2, "centre_eV": -2.03, "lower_mark_eV": -4.5, "upper_mark_eV": -0.2}, "Sb 5s": {"electrons_per_atom": 1.5, "centre_eV": -9.18, "lower_mark_eV": -9.4, "upper_mark_eV": -8.8}, "Sb 5p": {"electrons_per_atom": 3.7, "centre_eV": -2.35, "lower_mark_eV": -3.3, "upper_mark_eV": -1.7}, "Te 5s": {"electrons_per_atom": 1.6, "centre_eV": -12.13, "lower_mark_eV": -12.2, "upper_mark_eV": -11.9}, "Te 5p": {"electrons_per_atom": 4.3, "centre_eV": -3.94, "lower_mark_eV": -4.6, "upper_mark_eV": -2.7}, "S 3p": {"electrons_per_atom": 4.6, "centre_eV": -4.33, "lower_mark_eV": -4.7, "upper_mark_eV": -3.6}}, "states_at_the_fermi_level_per_eV_per_atom": 0.41, "mean_states_per_eV_per_atom_in_ranges_from_the_fermi_level": {"−1.5 to 0 eV": 0.18, "−0.3 to 0 eV": 0.4, "0 to 0.3 eV": 0.44, "0 to 1.5 eV": 1.13}, "shares_at_the_fermi_level_percent": {"La 5d": 72, "La 4f": 14, "Sb 5p": 6, "Te 5p": 2, "S 3p": 1, "the rest": 5}, "states_at_the_fermi_level_per_eV_per_atom_of_its_element": {"La 5d": 0.58, "La 4f": 0.11, "Sb 5s": 0.002, "Sb 5p": 0.09, "Te 5s": 0.004, "Te 5p": 0.059, "S 3p": 0.045}}, "ground_state": {"method": "r²SCAN+rVV10", "program": "our DFT code", "energy_above_hull_meV_per_atom": 61, "magnetic_order": "none"}, "notes_on_the_results": {"notes": ["Part of La 5d lies far down, among the s bands, which pull its lower mark down to −7.9 eV, and can pull its centre too, which comes out at −2.92 eV, so neither is given as a value.", "Within 1.5 eV of the Fermi level the density of states, per eV and atom and averaged over about 0.1 eV, is highest (5.52) at the upper end of that range. Within 1.5 eV of the Fermi level it is lowest (0.016) at −1.20 eV."]}, "run_times": {"this_property": ["Our DFT code, r²SCAN+rVV10 single point with density of states (16 atoms, 5×5×5 k-mesh, 9×9×9 k-mesh for the density of states): 2.0 min on 16 vCPUs (Intel Xeon)."]}}